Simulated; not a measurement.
{"formula": "LaY2Mg2", "space_group": "Cmcm", "property": "magnetic moments under pressure", "method": {"name": "r²SCAN, from cells of slightly less and more volume with the shape and atoms relaxed, at 0 K", "program": "dft", "known_error": "In our tests of r²SCAN on three strongly magnetic metals, the net moment's fall with pressure was within 12% of the measured one in two of them, but three times too small in YFe₂, and in 29 crystals whose d ln m/d ln V was 1 or more, another meta-GGA found no magnetic order in half, and typically differed by a factor of two in the rest."}, "caution": "The crystal's structure or ground state is in some doubt; see the notes after the results.", "values": {"log_moment_slope_with_log_volume": 9.76, "hydrostatic_bulk_modulus_GPa": 36.4}, "structure": {"cell": {"a": 3.819, "b": 28.332, "c": 5.603}, "sites": [["La", "4c", 0, 0.1496, 0.25], ["Y", "4c", 0, 0.7643, 0.25], ["Y", "4c", 0, 0.9536, 0.25], ["Mg", "4c", 0, 0.3597, 0.25], ["Mg", "4c", 0, 0.5489, 0.25]], "relaxed_in": "r²SCAN", "starting_structure": "a calculated one from the Alexandria database"}, "ground_state": {"method": "r²SCAN", "program": "dft", "energy_above_hull_meV_per_atom": 26, "magnetic_order": "ferromagnetic", "kind_of_order_is_decided_in_this_method": false}, "notes_on_the_results": {"notes": ["With 2% less and more volume (steps of 0.02 in ln V), and the shape and atoms relaxed, in the same magnetic order, the pressure changes by +0.76 and −0.69 GPa, which is a bulk modulus of 36.4 GPa. Each 1% of volume changes a by 0.26%, b by 0.36% and c by 0.38%.", "The integral of the spin density's size, which is 0.13 μB per atom, changes by −15.79% when squeezed and by +23.26% when stretched, so d ln m/d ln V is 9.76. The net moment changes by −0.104 and +0.151 μB per formula unit.", "The remaining notes are on the crystal's structure and ground state.", "The magnetic order is undecided, since the lowest states are too close to rank with confidence. DFT often gives a metal weak moments that the real one lacks, so this one's may not be real."]}, "run_times": {"this_property": ["r²SCAN relaxation in a fixed cell, 8 runs (10 atoms, 405 k-points, spin-polarised): from 50 s (1 step) to 2.1 min (4 steps) on 16 vCPUs (AMD EPYC), summing to 12 min."]}}